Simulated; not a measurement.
{"step": "Al(N(CH3)2)2(Me-amd)* → Al(N(CH3)2)(Me-amd)* + N(CH3)2*", "abbreviations": {"Me-amd": "N,N'-dimethylacetamidinate, C4H9N2"}, "face": "IrAl(110)", "about": "Part of a network of reactions for the thermal atomic layer deposition of IrAl on itself. The slab was cut from the crystal at rev-vdW-DF2's lattice (a = 3.006 Å), and is 6.5 Å thick, with its lowest 50% of atoms held and Al and Ir outermost. In rev-vdW-DF2 it had the lowest surface energy, by only 1 to 3%, of 8 endings of 5 low-index faces that aren't polar, each in its smallest cell, at chemical potentials midway between those of the film's equilibria with its two neighbouring solids. In rev-vdW-DF2's tests of this slab with Cl, CO and an adatom, a finer k-mesh than the energies' moved an energy of adsorption by up to 0.04 eV (2.2%), a wider cell (where the site was the same) by 0.02 eV (1.0%), and more held layers by 0.08 eV (4.1%), where the percentages are of those energies' mean size.", "method": "Plane-wave PAW DFT in our DFT code. rev-vdW-DF2 made the structures and vibrations, from starts that learned potentials proposed, and r²SCAN+rVV10, optB88-vdW and RPBE are single points on those structures. optB88-vdW is close kin to rev-vdW-DF2, so their agreement shows little, and RPBE has no dispersion, so it binds large fragments too weakly. A star marks what is adsorbed. Each fragment is alone in its cell on a clean face, where a film that grows is crowded and rough. Energies are electronic, with no zero-point energy unless they say so. The slab is Al56Ir56, with its lowest 56 atoms held, in a cell of 1.79 nm² by 25 Å, with a dipole correction. Its k-mesh is 2×2 shifted for structures and 2×2 shifted for energies, which are extrapolated from a Gaussian smearing of 0.2 eV. Each energy had a search for lower electronic states. rev-vdW-DF2's also tested for a magnet, and the other methods have spin only where it found one. Wavenumbers are with the slab held still, so by the reduced mass the stretch of a bond to one of its atoms is too low, by up to about half where that atom is much the lighter. Reactants and products are each at their lowest found, and apart, from runs that aren't among those timed here. Free molecules and solids were relaxed in rev-vdW-DF2 too, in cells and meshes of their own, and each method has one cutoff for them and the slab. Atoms count as bonded within 1.22 times the sum of their covalent radii plus 0.1 Å, and hollows of different stacking aren't told apart.", "search": "The learned potential PET-MAD began 18 scans and 40 guesses with the bonds half made, and refined the lowest, which it also tried at 24 other places. Another learned potential climbed from 32 copies of the lowest tops. DFT tried 3 of the lowest paths, and a lower one may exist. Moves between sites and conformers are taken to be faster than the step. One calculator jumped between all these structures, which is the likely cause of any warning on its trajectory's energy.", "known_errors": ["Against 15 barriers of small molecules on Ru, Rh, Ir and NiAl, derived from measurements (three are those of functionals that match molecular beams, one of them RPBE), the mean absolute error was 0.41 eV (46% of the mean size) in rev-vdW-DF2, 0.50 (55%) in r²SCAN+rVV10, 0.35 (39%) in optB88-vdW and 0.16 (18%) in RPBE. On average rev-vdW-DF2 put the 7 from the gas 0.56 eV (77%) too low, the 5 splittings on the surface 0.29 eV (31%) too low and the 3 recombinations 0.28 eV (22%) too high. In rev-vdW-DF2, 29 differences between them of over 0.2 eV (0.87 on average) were 58% off, and 86% had the right sign. So rev-vdW-DF2 missed our pass mark (0.2 eV and 25%, with differences under 50% off and 85% right in sign). RPBE met it. Trends between faces are barely tested. No measured case had a halogen, a precursor or a large ligand, or was on Mo or a silicide.", "In all 26 whole reactions that were checked against tabulated enthalpies (of metal halides, carbonyls and RuO₄), all four methods put the way from the gaseous precursor to the film too far uphill, by a mean 1.6 to 1.9 eV a molecule (47% to 57% of the mean size). Their spread doesn't show this error, and how it's shared among the steps is unknown.", "A random 162 steps were searched again on PET-MAD alone, about three times as hard and from another seed. In rev-vdW-DF2 its top was over 0.1 eV lower (about 14% of a typical barrier) in 24, and that much higher in 11. Only 10 of the lower ones were converged saddles that lead to the products, and those were at most 0.5 eV lower.", "As a test of the program alone, VASP made r²SCAN+rVV10 single points on the same structures for 1099 steps of smaller fragments without spin. Its barriers differed from our DFT code's by a mean 0.004 eV (0.6% of their mean size), and by at most 0.03."], "outcome": "The top is a saddle that was converged on DFT's forces, with a negative curvature along its mode. DFT relaxations from its two sides gave the structures before and after it. Those could stop at 0.05 eV/Å, so either may be a shelf and no true minimum.", "top_above_the_reactants_eV": {"rev-vdW-DF2": 0.96, "r²SCAN+rVV10": 1.02, "optB88-vdW": 1.02, "RPBE": 0.8, "range": "0.22 eV, 23% of their mean size (0.06 eV without RPBE)"}, "top_above_the_free_molecule_eV": {"rev-vdW-DF2": -1.88, "r²SCAN+rVV10": -2.11, "optB88-vdW": -2.0, "RPBE": 0.37, "range": "2.48 eV, 156% of their mean size (0.23 eV without RPBE)", "signs": "differ, but only by RPBE's"}, "reaction_energy_eV": {"rev-vdW-DF2": -0.27, "r²SCAN+rVV10": -0.32, "optB88-vdW": -0.14, "RPBE": -0.61, "range": "0.47 eV, 140% of their mean size (0.18 eV without RPBE)", "signs": "agree"}, "rates": {"about": "By transition-state theory, at kT/h over the highest in free energy of the top and the two sides, with no tunnelling, diffusion or count of equivalent paths. Where two fragments meet, a constant is per site, and is to be multiplied by both coverages. The adsorbate's atoms vibrate harmonically on a rigid slab, with imaginary modes and those under 50 cm⁻¹ raised to that, which understates the entropy of what is loosely bound.", "°C": [200, 300, 400], "forward": {"rev-vdW-DF2_zero_point_change_to_the_top_eV": -0.11, "rev-vdW-DF2_prefactor_over_the_top_at_300_°C_per_s": "7.1e+14", "log10_rate_constant_per_s": {"rev-vdW-DF2": [5.7, 7.4, 8.6], "r²SCAN+rVV10": [5.0, 6.9, 8.1], "optB88-vdW": [5.0, 6.8, 8.1], "RPBE": [7.3, 8.8, 9.8], "range": [2.3, 2.0, 1.7], "range_without_RPBE": [0.7, 0.6, 0.5]}}, "backward": {"rev-vdW-DF2_zero_point_change_to_the_top_eV": -0.04, "rev-vdW-DF2_prefactor_over_the_top_at_300_°C_per_s": "2.7e+12", "log10_rate_constant_per_s": {"rev-vdW-DF2": [-0.2, 2.1, 3.6], "r²SCAN+rVV10": [-1.3, 1.1, 2.8], "optB88-vdW": [0.4, 2.6, 4.0], "RPBE": [-2.2, 0.4, 2.2], "range": [2.6, 2.2, 1.8], "range_without_RPBE": [1.7, 1.5, 1.2]}}, "from_the_gas": {"about": "Of an ideal gas that is trapped at every collision, and then either leaves or takes this step, on 15 sites a nm².", "collisions_per_site_and_s_at_10_Pa": [5700.0, 5200.0, 4800.0], "log10_chance_per_collision": {"rev-vdW-DF2": [0.0, 0.0, 0.0], "r²SCAN+rVV10": [0.0, 0.0, 0.0], "optB88-vdW": [0.0, 0.0, 0.0], "RPBE": [-12.5, -11.6, -11.0], "range": [12.5, 11.6, 11.0], "range_without_RPBE": [0.0, 0.0, 0.0]}}}, "in_rev-vdW-DF2": {"apart": {"Al(N(CH3)2)2(Me-amd)*": "Al to 2 Al and 1 Ir; N to 1 Al (×3)", "Al(N(CH3)2)(Me-amd)*": "Al to 2 Al and 1 Ir; N to 1 Al", "N(CH3)2*": "N to 1 Al and 1 Ir"}, "along_the_path": {"before": {"eV_against_the_top_on_the_structures_mesh": -0.74, "parting_Al1–N6_Å": 1.98, "bonded": "Al to 2 Al and 1 Ir; N to 1 Al (×2); N to 1 Ir"}, "top": {"eV_against_the_top_on_the_structures_mesh": 0.0, "parting_Al1–N6_Å": 2.97, "bonded": "Al to 1 Al and 1 Ir; N to 1 Al; N to 1 Ir"}, "after": {"eV_against_the_top_on_the_structures_mesh": -0.49, "parting_Al1–N6_Å": 4.25, "bonded": "Al to 1 Al and 1 Ir; N to 1 Al and 1 Ir; N to 1 Ir"}}, "at_the_top": {"bonds_to_the_slab_Å": {"Al1–Ir(s)": [2.47], "Al1–Al(s)": [3.07], "N6–Al(s)": [1.89], "N24–Ir(s)": [2.26]}, "own_bonds_Å": {"C2–N6": 1.46, "N6–C7": 1.46, "Al1–N15": 1.82, "C11–N15": 1.45, "N15–C16": 1.45, "Al1–N24": 2.08, "C20–N24": 1.47, "Al1–C25": 2.47, "N24–C25": 1.39, "C25–C26": 1.49, "Al1–N30": 2.01, "C25–N30": 1.31, "N30–C31": 1.46}, "bader_charge_e": 0.06, "bader_charges_e": {"Al1": 2.27, "C2": 0.33, "N6": -1.32, "C7": 0.33, "C11": 0.36, "N15": -1.36, "C16": 0.36, "C20": 0.31, "N24": -1.19, "C25": 0.93, "C26": -0.01, "N30": -1.35, "C31": 0.33}, "work_function_eV": {"clean": 5.18, "with_it": 4.31}, "d_band_centre_of_the_bonded_atoms_when_clean_eV": -1.7, "largest_move_of_a_slab_atom_Å": 0.54, "wavenumbers_cm-1": "69i 50 52 57 66 77 86 103 115 120 131 143 153 170 177 180 204 224 229 235 249 256 261 269 292 297 305 329 355 358 387 411 487 542 560 595 609 784 919 931 968 990 1020 1030 1049 1063 1072 1081 1094 1104 1109 1112 1129 1134 1153 1160 1207 1235 1292 1342 1375 1385 1386 1392 1394 1396 1403 1408 1410 1418 1420 1421 1426 1433 1435 1440 1443 1447 1453 1464 1541 2823 2831 2833 2841 2846 2862 2883 2892 2893 2910 2929 2932 2957 2960 2964 2976 2979 2985 2993 3032 3083", "structure_Å": "Al1 0.00 0.00 2.21; C2 2.18 2.58 3.00; H3 2.82 3.49 3.00; H4 2.08 2.25 4.05; H5 2.72 1.79 2.44; N6 0.88 2.83 2.41; C7 0.17 3.83 3.19; H8 -0.04 3.46 4.22; H9 -0.78 4.11 2.70; H10 0.77 4.76 3.30; C11 0.54 0.03 5.05; H12 -0.46 0.49 5.04; H13 0.50 -0.85 5.73; H14 1.24 0.75 5.53; N15 0.97 -0.34 3.72; C16 2.29 -0.92 3.73; H17 2.60 -1.23 2.72; H18 3.06 -0.20 4.11; H19 2.34 -1.82 4.38; C20 -1.26 -2.82 2.86; H21 -2.14 -3.47 2.74; H22 -1.09 -2.64 3.94; H23 -0.39 -3.35 2.46; N24 -1.40 -1.53 2.15; C25 -2.33 -0.67 2.72; C26 -3.65 -1.10 3.26; H27 -4.43 -0.36 3.02; H28 -3.60 -1.15 4.36; H29 -3.94 -2.08 2.87; N30 -1.83 0.55 2.82; C31 -2.63 1.65 3.34; H32 -2.09 2.59 3.17; H33 -2.80 1.53 4.42; H34 -3.60 1.72 2.83; Al(s) -1.73 1.05 -0.09; Ir(s) 0.71 0.14 -0.15; Al(s) 0.68 2.70 0.54; Ir(s) -1.74 -1.61 -0.08"}}, "notes": ["Whatever has over nine atoms other than H is in a wider cell than the rest. Each energy is taken against its own cell's clean slab.", "No barrier was sought between the gas and its adsorbed state."], "run_times": ["a search for a fragment's poses with the learned potential PET-MAD (146 atoms): 1,603 s on 16 vCPUs (AMD EPYC).", "a search for a step's saddles with the learned potential PET-MAD (146 atoms): 1,774 s on 16 vCPUs (Intel Xeon).", "rev-vdW-DF2 search for a saddle and its ends in our DFT code, with the learned potential PET-MAD choosing the steps (146 atoms): 3,152 s on 16 vCPUs (Intel Xeon).", "rev-vdW-DF2 relaxation of a slab in our DFT code (112 atoms): 81 s on 16 vCPUs (AMD EPYC).", "rev-vdW-DF2 single point on a slab in our DFT code, with a search for lower electronic states, 3 runs (112 to 146 atoms): 57 to 543 s each on 16 vCPUs (AMD EPYC).", "r²SCAN+rVV10 single point on a slab in our DFT code, with a search for lower electronic states, 2 runs (112 to 146 atoms): 245 to 281 s each on 16 vCPUs (AMD EPYC).", "optB88-vdW single point on a slab in our DFT code, with a search for lower electronic states, 2 runs (112 to 146 atoms): 56 to 75 s each on 16 vCPUs (AMD EPYC).", "RPBE single point on a slab in our DFT code, with a search for lower electronic states, 2 runs (112 to 146 atoms): 47 to 50 s each on 16 vCPUs (AMD EPYC, Intel Xeon).", "searches for saddles and their ends with a learned potential, and not DFT (146 atoms): 35 s on one shared H100.", "rev-vdW-DF2 force constants of an adsorbate by finite differences in our DFT code, 6 runs (146 atoms): 930 to 3,001 s each on 16 vCPUs (AMD EPYC, Intel Xeon)."]}